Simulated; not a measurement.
{"formula": "Sc2Ni2Zn3", "space_group": "C2/m", "property": "relaxed structure and formation energy", "method": {"name": "r²SCAN", "program": "dft", "known_error": "On alloys and other crystals with few anions or none in our tests, it missed measured formation enthalpies by 0.05 eV per atom and volumes by 1.5% on average. Its competing phases and elements may have used any of our builds. Put on one zero, their energies agreed within 0.13 meV per atom in nine of ten, but about one magnetic run in fifty ended in another state."}, "notes": ["A learned potential took the relaxation's first steps, and DFT finished it. No distortion of lower symmetry was looked for, except any that an order of spins or orbitals brings, so the crystal may be unstable against one.", "The hull is built from a list of measured and predicted phases of these elements, in the same method. Most of those were relaxed by a learned potential and then loosely by DFT, which in a few left the potential's cell as it was.", "In our tests the cohesive energies of 22 transition metals missed by 0.4 eV per atom on average, and a compound carries its elements' errors in proportion.", "The states at the Fermi level are averaged over about 0.1 eV.", "A label such as Zn1 counts that element's sites, in the structure's order.", "The formation energy is relative to hcp Sc (ferromagnetic in r²SCAN, unlike the real metal; the moments lower that metal by about 40 meV per Sc atom), ferromagnetic fcc Ni and hcp Zn."], "values": {"formation_energy_eV_per_atom": -0.373, "energy_above_hull_meV_per_atom": 74, "cohesive_energy_eV_per_atom": 3.48, "band_gap_eV": 0.0, "states_at_fermi_level_per_eV_per_atom": 0.52, "unenhanced_sommerfeld_coefficient_mJ_per_K2_per_mol_of_atoms": 1.24, "density_g_per_cm3": 6.27, "volume_Å3_per_atom": 15.26, "magnetic_order": "none", "dimensions_of_bonding": 3, "is_polar": false, "nearest_neighbours_Å": {"Ni–Zn": 2.44, "Sc–Ni": 2.67}, "neighbours": {"Sc": "5 Ni (2 at 2.67, 1 at 2.79 and 2 at 3.00 Å), 8 Zn at 2.75 to 3.31 Å and 1 Sc at 3.11 Å", "Ni": "4 Zn (1 at 2.44, 2 at 2.45 and 1 at 2.55 Å), 1 Ni at 2.62 Å and 5 Sc (2 at 2.67, 1 at 2.79 and 2 at 3.00 Å)", "Zn1": "2 Ni at 2.55 Å, 4 Zn at 2.57 Å and 6 Sc (4 at 3.05 and 2 at 3.31 Å)", "Zn2": "3 Ni (1 at 2.44 and 2 at 2.45 Å), 2 Zn at 2.57 Å and 5 Sc at 2.75 to 3.20 Å"}, "lowest_mixture_of_other_formulas": [{"formula": "ScNiZn", "space_group": "Cmcm", "share_of_atoms": 0.643, "formation_energy_eV_per_atom": -0.48, "structure_is_by_analogy": true}, {"formula": "ScNi2Zn3", "space_group": "Imm2", "share_of_atoms": 0.214, "formation_energy_eV_per_atom": -0.379, "structure_is_from": "our own calculations"}, {"formula": "ScZn3", "space_group": "Pnma", "share_of_atoms": 0.143, "formation_energy_eV_per_atom": -0.359, "structure_is_by_analogy": true}], "energy_above_that_mixture_meV_per_atom": 68}, "structure": {"cell": {"a": 9.282, "b": 3.961, "c": 6.112, "beta": 108.06}, "sites": [["Sc", "4i", 0.3698, 0, 0.2677], ["Ni", "4i", 0.1223, 0, 0.4357], ["Zn", "2a", 0, 0, 0], ["Zn", "4i", 0.3449, 0, 0.7787]], "relaxed_in": "r²SCAN", "before_relaxation": {"source": "a calculated one from the Alexandria database", "space_group": "C2/m", "cell": {"a": 9.319, "b": 4.007, "c": 6.175, "beta": 107.27}, "sites": [["Sc", "4i", 0.3724, 0, 0.2698], ["Ni", "4i", 0.121, 0, 0.4339], ["Zn", "2a", 0, 0, 0], ["Zn", "4i", 0.3412, 0, 0.7815]]}}, "notes_on_the_results": {"notes": ["The crystal lies 74 meV per atom above another structure of this formula, one built by analogy with a form of Ca₂Ni₂Zn₃, in space group C2/m too but with its atoms arranged differently. That structure has a formation energy of −0.447 eV per atom and 15.1 Å³ per atom, and is listed with 7 atoms in its primitive cell. On its own mesh of k-points, that structure's gap is zero in r²SCAN.", "No lower state came from starting with parallel or opposed spins."]}, "run_times": {"relaxation_and_ground_state": ["The learned potential PET-OMat, first guess at the structure, which DFT may not use (7 atoms): 8 s on 4 vCPUs (Intel Xeon).", "r²SCAN single point, 6 runs (7 atoms): from 11 s (288 k-points, light settings) to 34 s (288 k-points, spin-polarised, light settings) on 4 vCPUs (Intel Xeon), summing to 2.2 min.", "r²SCAN single point, 5 runs: from 13 s (7 atoms, 972 k-points) to 22 s (14 atoms, 144 k-points, spin-polarised, light settings) on 16 vCPUs (Intel Xeon), summing to 87 s.", "r²SCAN relaxation, 2 runs (7 atoms, 5 steps): 17 s (400 k-points) and 17 s (972 k-points) on 16 vCPUs (Intel Xeon).", "r²SCAN single point with band energies (7 atoms, 480 k-points, bands at 546 k-points): 17 s on 16 vCPUs (Intel Xeon).", "Together these used 46 vCPU-minutes."]}}